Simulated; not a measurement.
{"material": "Ca on InAlAs₂(001)", "family": "semiconductors under one contact", "design": {"semiconductor": "InAlAs2", "face": "(001)", "contact": "Ca"}, "name": "Ca on InAlAs₂(001)", "semiconductor": "InAlAs2", "semiconductor_face": "(001)", "contact": "Ca", "contact_structure": "fcc", "contact_space_group": "Fm-3m", "spin": "none, so any magnetic order is left out", "terminating_element": null, "segregated_element": null, "method": "Periodic cells of alternating semiconductor and contact, each with two interfaces and its own orientation of the contact, which takes the strain. The learned potential PET-MAD chose each cell's endings and arrangement. Our DFT code then relaxed all but the semiconductor's middle in r²SCAN (PAW, 480 eV). A barrier joins r²SCAN's Fermi level to the bulk's HSE06 band edges through the electrostatic potential in that middle, with spin–orbit coupling in the valence edge. It and the interface energy are means of the cell's two interfaces. The interface energy is against the bulk semiconductor and the strained contact, whose strain energy is the learned potential's, at the chemical potentials given, which are in the middle of any range that is left free, and against the pure element for any added atoms. That with no reservoir has each cell at the potentials that favour it least, of those that the two crystals allow with the difference between the two mixed elements held as given. A relaxation has settled once its forces are under 0.12 eV/Å and the next step promises under 0.03 eV, or once they are under 0.35 eV/Å and two steps have gained under 0.03 eV.", "check_against_measurements": {"summary": "The calculated electron barriers were compared with 84 published values, for cleanly laid metals and a few silicides on 16 semiconductors, and their difference between two semiconductors under one contact was 0.42 eV off (root mean square), or 0.38 eV without two partly finished cases. Diamond, SiC, GaN and ZnO were then set aside, as their barriers had been 0.6 to 1.2 eV off in separate checks of changing the contact, and on the other eleven it was 0.30 eV off, against 0.58 eV for predicting none, with barriers that were 0.16 eV too low on average, and nearly 0.4 eV on ZnS, ZnTe and CdTe. The difference between two contacts on one III–V crystal was worse than predicting none, and so was that between two nitrides or other such compounds on Si or Ge. On Ge, counting a later comparison, six of the seven contacts that were calculated under 0.35 eV measure 0.49 to 0.60. The ordered alloys, InAs, GaSb, AlSb, AlP, BP, BAs, BeTe, CdSe, the polar faces of CdS, compound contacts on any of these but Si and Ge, hole barriers, interface energies and the effect of changing the face are unchecked.", "properties": {"electron barrier": {"bar": "missed, with an error in a change of 0.42 eV, against a bar of 0.40 and 1.50 for predicting no change, once two partly finished cases are counted", "least_change_taken_as_resolved": "0.45 eV"}}, "failed": {"a barrier's change between two contacts on one III–V crystal": "an error in a change of 0.22 eV, against a bar of 0.40 and 0.17 for predicting no change", "a barrier's change between two nitrides or other such compounds on Si or Ge": "an error in a change of 0.36 eV, against a bar of 0.40 and 0.26 for predicting no change"}}, "notes": ["arsenic's chemical potential is against its layers as r²SCAN relaxed them, which lie much further apart than in grey arsenic", "every interface is clean and at 0 K; the search lets the outer 3 to 4 Å of each crystal mix, which for a reactive metal can take up most or all of the contact, as that may be only 11 Å thick", "the search is short and can miss the lowest arrangement, and the barriers have no image lowering or band bending", "the k-mesh is shifted to leave out the zone's centre, so states at a band's very edge aren't sampled; a negative barrier means that the Fermi level lies in the band, and its size is rough", "VASP supplied the band edges' small steps from the k-mesh to the true extrema, and the spin–orbit shift", "the two mixed elements' chemical potentials differ as the energies of formation of InAs and AlAs do, or as nearly as the contact allows", "InAlAs₂ is an ordered crystal, which stands for the alloy with equal parts"], "caution": "Some of these results are doubtful; see the notes after them.", "electron_barrier_eV": 0.09, "hole_barrier_eV": 1.27, "hse06_band_gap_eV": 1.36, "interface_energy_J_per_m2": -2.67, "interface_energy_with_no_reservoir_J_per_m2": -2.42, "values_are": "means over the cells", "cells_without_a_result": 0, "barrier_standard_error_eV": 0.17, "barrier_standard_error_is": "from the difference between a cell's two interfaces", "chemical_potentials_against_the_elements_eV": {"In": -0.37, "Al": -0.85, "As": -0.37, "Ca": 0.0}, "cells": [{"contact_face": "(100)", "contact_strains_percent": [-5.6, -5.6], "area_angstrom2": 69.1, "formula": "Al16As39Ca25In16", "electron_barrier_eV": 0.24, "hole_barrier_eV": 1.12, "interface_energy_J_per_m2": -2.95, "rough_electron_barriers_at_the_semiconductors_upper_and_lower_faces_from_the_field_in_its_middle_eV": [-0.03, 0.52], "depth_of_the_deepest_atom_whose_bonding_differs_from_the_bulks_angstrom": 4.7, "k_mesh": [4, 4, 1], "largest_force_eV_per_angstrom": 0.102, "relaxation_settled": true, "thickest_mixed_layer_angstrom": 6.6, "contact_atoms": 25, "contact_atoms_over_3.6_angstrom_from_the_semiconductors": 0, "structure_from_the_learned_potential": {"lattice_angstrom": [[8.311, 0.0, 0.0], [0.0, 8.311, 0.0], [2.743, -0.427, 38.058]], "species": ["As", "As", "Ca", "Ca", "Ca", "Ca", "As", "As", "As", "Ca", "As", "Ca", "Ca", "Ca", "Ca", "In", "In", "In", "In", "As", "As", "As", "As", "Al", "Al", "Al", "Al", "As", "As", "As", "As", "In", "In", "In", "In", "As", "As", "As", "As", "Al", "Al", "Al", "Al", "As", "As", "As", "As", "In", "In", "In", "In", "As", "As", "As", "As", "Al", "Al", "Al", "Al", "As", "As", "As", "As", "In", "In", "In", "In", "As", "As", "As", "As", "Al", "Al", "Al", "Al", "Ca", "As", "As", "As", "Ca", "Ca", "Ca", "Ca", "Ca", "As", "As", "Ca", "Ca", "Ca", "Ca", "Ca", "Ca", "Ca", "Ca", "Ca", "Ca"], "cartesian_positions_angstrom": [[8.531, 2.507, -17.986], [1.764, 7.216, -16.4], [8.804, 1.716, -15.139], [4.515, 0.033, -15.039], [7.088, 6.142, -15.111], [2.754, 4.403, -15.14], [3.004, 1.812, -13.402], [8.531, 4.366, -13.458], [4.465, 5.854, -13.28], [1.587, 7.178, -13.329], [7.108, 0.27, -13.318], [5.798, 3.078, -13.309], [0.641, 1.973, -11.497], [4.297, 0.18, -11.332], [6.871, 5.922, -11.341], [1.958, 6.774, -10.089], [6.1, 2.994, -9.93], [2.836, 4.329, -11.6], [6.603, 0.043, -9.366], [4.318, 6.271, -8.847], [3.876, 2.018, -8.786], [8.232, 6.227, -8.545], [0.158, 2.069, -8.596], [0.145, 0.003, -7.113], [-0.064, 4.115, -7.186], [4.198, 8.297, -7.333], [4.063, 4.151, -7.421], [6.276, 0.007, -5.912], [6.121, 4.149, -5.938], [2.212, -0.008, -5.856], [2.06, 4.17, -5.921], [6.233, 6.233, -4.298], [6.233, 2.078, -4.298], [2.078, 6.233, -4.298], [2.078, 2.078, -4.298], [0.0, 6.233, -2.695], [0.0, 2.078, -2.695], [4.156, 6.233, -2.695], [4.156, 2.078, -2.695], [0.0, 0.0, -1.348], [0.0, 4.156, -1.348], [4.156, 8.311, -1.348], [4.156, 4.156, -1.348], [6.233, 0.0, 0.0], [6.233, 4.156, 0.0], [2.078, 0.0, 0.0], [2.078, 4.156, 0.0], [6.233, 6.233, 1.603], [6.233, 2.078, 1.603], [2.078, 6.233, 1.603], [2.078, 2.078, 1.603], [0.0, 6.233, 3.206], [0.0, 2.078, 3.206], [4.156, 6.233, 3.206], [4.156, 2.078, 3.206], [0.0, 0.0, 4.554], [0.0, 4.156, 4.554], [4.156, 8.311, 4.554], [4.156, 4.156, 4.554], [6.238, -0.049, 5.939], [6.242, 4.199, 5.963], [2.07, -0.043, 5.906], [2.072, 4.194, 5.885], [2.086, 2.088, 7.384], [6.213, 2.064, 7.457], [2.016, 6.219, 7.537], [6.235, 6.249, 7.641], [4.069, 6.183, 9.156], [0.074, 2.076, 9.103], [4.076, 1.982, 9.106], [0.038, 6.331, 9.292], [4.035, 4.098, 10.465], [0.944, 0.094, 10.517], [0.083, 4.162, 10.504], [3.591, 8.156, 10.626], [6.23, 1.517, 10.921], [6.176, 4.239, 11.816], [2.087, 3.792, 12.078], [8.153, 0.384, 12.8], [5.802, 7.002, 12.887], [2.71, 1.083, 13.297], [1.252, 6.262, 13.268], [7.9, 3.094, 13.869], [4.307, 4.084, 14.119], [5.061, 1.438, 15.313], [6.934, 5.625, 15.31], [7.72, 0.12, 15.933], [4.409, 6.985, 16.412], [2.654, 1.953, 17.102], [1.09, 5.325, 16.923], [6.238, 3.441, 17.167], [0.233, 2.839, 20.208], [5.434, 0.779, 19.837], [1.813, 7.776, 19.834], [6.938, 6.034, 19.853], [3.631, 4.78, 19.699]]}, "structure_relaxed_in_r2scan": {"lattice_angstrom": [[8.311, 0.0, 0.0], [0.0, 8.311, 0.0], [2.691, -0.473, 38.164]], "species": ["As", "As", "Ca", "Ca", "Ca", "Ca", "As", "As", "As", "Ca", "As", "Ca", "Ca", "Ca", "Ca", "In", "In", "In", "In", "As", "As", "As", "As", "Al", "Al", "Al", "Al", "As", "As", "As", "As", "In", "In", "In", "In", "As", "As", "As", "As", "Al", "Al", "Al", "Al", "As", "As", "As", "As", "In", "In", "In", "In", "As", "As", "As", "As", "Al", "Al", "Al", "Al", "As", "As", "As", "As", "In", "In", "In", "In", "As", "As", "As", "As", "Al", "Al", "Al", "Al", "Ca", "As", "As", "As", "Ca", "Ca", "Ca", "Ca", "Ca", "As", "As", "Ca", "Ca", "Ca", "Ca", "Ca", "Ca", "Ca", "Ca", "Ca", "Ca"], "cartesian_positions_angstrom": [[8.53, 2.567, -17.976], [1.766, 7.229, -16.411], [8.771, 1.698, -15.164], [4.504, 0.029, -15.081], [7.126, 6.118, -15.199], [2.8, 4.449, -15.258], [2.981, 1.8, -13.389], [8.524, 4.338, -13.467], [4.446, 5.849, -13.271], [1.578, 7.167, -13.35], [7.103, 0.218, -13.291], [5.771, 3.054, -13.366], [0.594, 1.938, -11.526], [4.342, 0.145, -11.426], [6.885, 5.872, -11.424], [2.009, 6.707, -10.118], [6.078, 2.921, -9.938], [2.747, 4.285, -11.74], [6.614, -0.018, -9.398], [4.328, 6.283, -8.779], [3.84, 2.049, -8.747], [8.268, 6.224, -8.55], [0.17, 2.072, -8.595], [0.14, 0.013, -7.12], [-0.068, 4.107, -7.185], [4.195, 8.329, -7.317], [4.069, 4.155, -7.389], [6.277, 0.008, -5.89], [6.128, 4.152, -5.913], [2.202, -0.006, -5.845], [2.054, 4.172, -5.897], [6.233, 6.233, -4.298], [6.233, 2.078, -4.298], [2.078, 6.233, -4.298], [2.078, 2.078, -4.298], [0.0, 6.233, -2.695], [0.0, 2.078, -2.695], [4.156, 6.233, -2.695], [4.156, 2.078, -2.695], [0.0, 0.0, -1.348], [0.0, 4.156, -1.348], [4.156, 8.311, -1.348], [4.156, 4.156, -1.348], [6.233, 0.0, 0.0], [6.233, 4.156, 0.0], [2.078, 0.0, 0.0], [2.078, 4.156, 0.0], [6.233, 6.233, 1.603], [6.233, 2.078, 1.603], [2.078, 6.233, 1.603], [2.078, 2.078, 1.603], [0.0, 6.233, 3.206], [0.0, 2.078, 3.206], [4.156, 6.233, 3.206], [4.156, 2.078, 3.206], [0.0, 0.0, 4.554], [0.0, 4.156, 4.554], [4.156, 8.311, 4.554], [4.156, 4.156, 4.554], [6.239, -0.045, 5.925], [6.243, 4.203, 5.949], [2.073, -0.035, 5.898], [2.071, 4.192, 5.866], [2.088, 2.099, 7.394], [6.22, 2.068, 7.466], [2.044, 6.21, 7.53], [6.26, 6.252, 7.648], [4.094, 6.219, 9.139], [0.068, 2.071, 9.088], [4.09, 2.006, 9.072], [0.072, 6.33, 9.261], [4.055, 4.129, 10.452], [0.931, 0.096, 10.522], [0.089, 4.161, 10.487], [3.599, 8.199, 10.598], [6.22, 1.558, 10.962], [6.189, 4.303, 11.79], [2.094, 3.789, 11.992], [8.16, 0.348, 12.743], [5.727, 7.096, 13.023], [2.676, 1.048, 13.361], [1.193, 6.199, 13.366], [7.819, 3.035, 13.917], [4.268, 4.098, 14.157], [5.152, 1.422, 15.137], [6.985, 5.618, 15.285], [7.751, 0.105, 16.059], [4.443, 7.006, 16.46], [2.73, 1.931, 17.125], [1.12, 5.272, 16.914], [6.222, 3.419, 17.144], [0.181, 2.806, 20.265], [5.388, 0.787, 19.931], [1.851, 7.768, 19.862], [6.926, 6.028, 19.849], [3.645, 4.755, 19.666]]}}, {"contact_face": "(100)", "contact_strains_percent": [5.5, 5.5], "area_angstrom2": 86.3, "formula": "Al20As48Ca29In20", "electron_barrier_eV": 0.1, "hole_barrier_eV": 1.26, "interface_energy_J_per_m2": -2.64, "rough_electron_barriers_at_the_semiconductors_upper_and_lower_faces_from_the_field_in_its_middle_eV": [-0.33, 0.52], "k_mesh": [4, 4, 1], "largest_force_eV_per_angstrom": 0.083, "relaxation_settled": true, "thickest_mixed_layer_angstrom": 6.1, "contact_atoms": 29, "contact_atoms_over_3.6_angstrom_from_the_semiconductors": 0, "structure_from_the_learned_potential": {"lattice_angstrom": [[4.156, 8.311, 0.0], [-8.311, 4.156, 0.0], [5.841, 0.079, 37.289]], "species": ["As", "Ca", "Ca", "As", "As", "As", "Ca", "Ca", "Ca", "As", "As", "Ca", "Ca", "Ca", "Ca", "Ca", "In", "In", "In", "In", "In", "As", "As", "As", "As", "As", "Al", "Al", "Al", "Al", "Al", "As", "As", "As", "As", "As", "In", "In", "In", "In", "In", "As", "As", "As", "As", "As", "Al", "Al", "Al", "Al", "Al", "As", "As", "As", "As", "As", "In", "In", "In", "In", "In", "As", "As", "As", "As", "As", "Al", "Al", "Al", "Al", "Al", "As", "As", "As", "As", "As", "In", "In", "In", "In", "In", "As", "As", "As", "As", "As", "Al", "Al", "Al", "Al", "Ca", "Ca", "Ca", "As", "Al", "As", "As", "As", "Ca", "Ca", "Ca", "Ca", "Ca", "Ca", "As", "As", "As", "Ca", "Ca", "Ca", "Ca", "Ca", "Ca", "Ca", "Ca", "Ca", "Ca"], "cartesian_positions_angstrom": [[0.681, 5.855, -17.345], [0.848, 5.914, -14.388], [-4.986, 6.85, -14.248], [-4.54, 9.802, -14.163], [-5.197, 3.975, -14.616], [0.401, 2.83, -14.251], [-1.702, 9.437, -14.214], [-3.916, 12.506, -15.261], [-2.372, 3.253, -14.76], [1.18, 8.8, -14.13], [-2.088, 6.363, -12.63], [0.173, 3.893, -11.563], [-4.106, 4.116, -11.957], [-3.983, 8.288, -11.162], [-0.118, 8.288, -11.247], [3.475, 8.452, -12.269], [-2.133, 10.854, -10.445], [-6.247, 5.746, -10.404], [-2.102, 2.203, -10.166], [2.09, 6.338, -10.334], [-2.076, 5.393, -9.945], [-0.11, 10.416, -8.622], [-4.135, 10.376, -8.685], [0.08, 2.111, -8.636], [0.034, 6.279, -8.608], [-4.213, 6.228, -8.646], [-4.176, 4.161, -7.232], [-4.137, 8.325, -7.268], [-0.005, 0.012, -7.3], [0.06, 4.17, -7.242], [-0.025, 8.364, -7.234], [-6.258, 4.152, -5.907], [-6.194, 8.316, -5.901], [2.079, 8.313, -5.928], [-2.058, 4.155, -5.924], [-2.089, 8.308, -5.899], [-2.078, 10.389, -4.298], [-6.233, 6.233, -4.298], [2.078, 6.233, -4.298], [-2.078, 2.078, -4.298], [-2.078, 6.233, -4.298], [-4.156, 2.078, -2.695], [-4.156, 6.233, -2.695], [-4.156, 10.389, -2.695], [0.0, 2.078, -2.695], [0.0, 6.233, -2.695], [-4.156, 4.156, -1.348], [-4.156, 8.311, -1.348], [0.0, 0.0, -1.348], [0.0, 4.156, -1.348], [0.0, 8.311, -1.348], [-6.233, 4.156, 0.0], [-6.233, 8.311, 0.0], [2.078, 8.311, 0.0], [-2.078, 4.156, 0.0], [-2.078, 8.311, 0.0], [-2.078, 10.389, 1.603], [-6.233, 6.233, 1.603], [2.078, 6.233, 1.603], [-2.078, 2.078, 1.603], [-2.078, 6.233, 1.603], [-4.156, 2.078, 3.206], [-4.156, 6.233, 3.206], [-4.156, 10.389, 3.206], [0.0, 2.078, 3.206], [0.0, 6.233, 3.206], [-4.156, 4.156, 4.554], [-4.156, 8.311, 4.554], [0.0, 0.0, 4.554], [0.0, 4.156, 4.554], [0.0, 8.311, 4.554], [-6.251, 4.119, 5.959], [-6.217, 8.275, 5.925], [2.105, 8.348, 5.905], [-2.09, 4.112, 5.939], [-2.098, 8.337, 5.918], [-2.119, 6.236, 7.435], [2.183, 6.247, 7.411], [-6.372, 6.204, 7.519], [-2.051, 10.361, 7.574], [-2.032, 2.053, 7.576], [0.062, 6.264, 8.905], [-4.203, 6.161, 9.126], [0.03, 10.32, 9.224], [-4.239, 10.528, 9.274], [0.009, 2.158, 9.354], [-4.326, 8.308, 10.314], [-0.144, 8.123, 10.408], [-0.073, 4.442, 10.463], [-2.695, 5.352, 10.987], [-6.223, 5.818, 11.398], [-2.089, 2.257, 11.335], [-1.98, 10.723, 11.206], [-2.315, 7.874, 11.717], [3.267, 6.67, 11.779], [2.034, 4.43, 12.047], [1.27, 8.011, 12.458], [-4.054, 4.117, 12.664], [-1.011, 6.132, 13.524], [-3.857, 8.824, 14.123], [3.444, 8.226, 14.444], [0.85, 3.437, 14.756], [0.063, 9.906, 14.183], [-4.839, 5.015, 15.216], [-2.273, 6.977, 16.097], [-4.72, 10.415, 16.639], [-2.831, 1.55, 16.747], [-4.797, 7.608, 17.602], [0.756, 6.928, 17.06], [-1.791, 9.942, 17.136], [-0.019, 0.937, 17.6], [-2.148, 4.319, 17.54], [-4.613, 10.519, 19.74], [-3.007, 1.343, 20.0], [-5.501, 4.627, 20.204], [0.678, 3.972, 19.886], [-1.943, 7.24, 20.105]]}, "structure_relaxed_in_r2scan": {"lattice_angstrom": [[4.156, 8.311, 0.0], [-8.311, 4.156, 0.0], [5.798, 0.077, 37.263]], "species": ["As", "Ca", "Ca", "As", "As", "As", "Ca", "Ca", "Ca", "As", "As", "Ca", "Ca", "Ca", "Ca", "Ca", "In", "In", "In", "In", "In", "As", "As", "As", "As", "As", "Al", "Al", "Al", "Al", "Al", "As", "As", "As", "As", "As", "In", "In", "In", "In", "In", "As", "As", "As", "As", "As", "Al", "Al", "Al", "Al", "Al", "As", "As", "As", "As", "As", "In", "In", "In", "In", "In", "As", "As", "As", "As", "As", "Al", "Al", "Al", "Al", "Al", "As", "As", "As", "As", "As", "In", "In", "In", "In", "In", "As", "As", "As", "As", "As", "Al", "Al", "Al", "Al", "Ca", "Ca", "Ca", "As", "Al", "As", "As", "As", "Ca", "Ca", "Ca", "Ca", "Ca", "Ca", "As", "As", "As", "Ca", "Ca", "Ca", "Ca", "Ca", "Ca", "Ca", "Ca", "Ca", "Ca"], "cartesian_positions_angstrom": [[0.707, 5.856, -17.294], [0.931, 5.914, -14.34], [-4.978, 6.822, -14.33], [-4.471, 9.758, -14.149], [-5.176, 3.951, -14.6], [0.426, 2.842, -14.264], [-1.642, 9.418, -14.305], [-3.914, 12.506, -15.202], [-2.348, 3.261, -14.736], [1.243, 8.787, -14.146], [-2.06, 6.339, -12.617], [0.13, 3.885, -11.572], [-4.147, 4.132, -11.944], [-4.005, 8.332, -11.271], [-0.107, 8.285, -11.237], [3.46, 8.46, -12.182], [-2.135, 10.854, -10.359], [-6.25, 5.786, -10.342], [-2.134, 2.284, -10.131], [2.058, 6.253, -10.336], [-2.094, 5.408, -9.913], [-0.109, 10.406, -8.569], [-4.167, 10.369, -8.659], [0.05, 2.099, -8.603], [0.029, 6.268, -8.583], [-4.229, 6.227, -8.598], [-4.174, 4.157, -7.214], [-4.144, 8.326, -7.263], [-0.023, -0.005, -7.297], [0.05, 4.165, -7.238], [-0.032, 8.341, -7.222], [-6.268, 4.155, -5.893], [-6.201, 8.317, -5.886], [2.069, 8.311, -5.906], [-2.059, 4.154, -5.9], [-2.096, 8.309, -5.881], [-2.078, 10.389, -4.298], [-6.233, 6.233, -4.298], [2.078, 6.233, -4.298], [-2.078, 2.078, -4.298], [-2.078, 6.233, -4.298], [-4.156, 2.078, -2.695], [-4.156, 6.233, -2.695], [-4.156, 10.389, -2.695], [0.0, 2.078, -2.695], [0.0, 6.233, -2.695], [-4.156, 4.156, -1.348], [-4.156, 8.311, -1.348], [0.0, 0.0, -1.348], [0.0, 4.156, -1.348], [0.0, 8.311, -1.348], [-6.233, 4.156, 0.0], [-6.233, 8.311, 0.0], [2.078, 8.311, 0.0], [-2.078, 4.156, 0.0], [-2.078, 8.311, 0.0], [-2.078, 10.389, 1.603], [-6.233, 6.233, 1.603], [2.078, 6.233, 1.603], [-2.078, 2.078, 1.603], [-2.078, 6.233, 1.603], [-4.156, 2.078, 3.206], [-4.156, 6.233, 3.206], [-4.156, 10.389, 3.206], [0.0, 2.078, 3.206], [0.0, 6.233, 3.206], [-4.156, 4.156, 4.554], [-4.156, 8.311, 4.554], [0.0, 0.0, 4.554], [0.0, 4.156, 4.554], [0.0, 8.311, 4.554], [-6.245, 4.119, 5.932], [-6.22, 8.306, 5.904], [2.098, 8.361, 5.899], [-2.093, 4.115, 5.93], [-2.09, 8.357, 5.902], [-2.099, 6.254, 7.424], [2.211, 6.267, 7.439], [-6.37, 6.218, 7.482], [-2.044, 10.379, 7.593], [-2.068, 2.061, 7.599], [0.071, 6.256, 8.898], [-4.209, 6.163, 9.058], [-0.0, 10.314, 9.266], [-4.174, 10.544, 9.26], [0.002, 2.13, 9.273], [-4.29, 8.299, 10.257], [-0.148, 8.094, 10.435], [-0.053, 4.394, 10.429], [-2.668, 5.313, 10.885], [-6.243, 5.789, 11.342], [-2.042, 2.222, 11.321], [-1.955, 10.669, 11.454], [-2.323, 7.801, 11.663], [3.229, 6.621, 11.736], [2.072, 4.403, 11.88], [1.257, 7.964, 12.473], [-3.961, 4.161, 12.646], [-1.284, 6.024, 13.611], [-3.742, 8.854, 14.212], [3.647, 8.206, 14.329], [0.935, 3.484, 14.58], [0.278, 9.995, 14.291], [-5.083, 4.972, 15.12], [-2.258, 7.049, 16.167], [-4.67, 10.502, 16.621], [-2.844, 1.495, 16.906], [-4.869, 7.666, 17.467], [0.765, 6.886, 17.009], [-1.761, 9.995, 17.13], [-0.031, 0.992, 17.552], [-2.177, 4.313, 17.421], [-4.624, 10.559, 19.7], [-3.026, 1.313, 20.034], [-5.525, 4.628, 20.162], [0.679, 3.991, 19.887], [-2.018, 7.255, 20.059]]}}, {"contact_face": "(100)", "contact_strains_percent": [5.5, 5.5], "area_angstrom2": 69.1, "formula": "Al16As39Ca22In19", "electron_barrier_eV": -0.02, "hole_barrier_eV": 1.38, "interface_energy_J_per_m2": -2.57, "rough_electron_barriers_at_the_semiconductors_upper_and_lower_faces_from_the_field_in_its_middle_eV": [-0.35, 0.3], "k_mesh": [4, 4, 1], "largest_force_eV_per_angstrom": 0.101, "relaxation_settled": true, "thickest_mixed_layer_angstrom": 7.0, "contact_atoms": 22, "contact_atoms_over_3.6_angstrom_from_the_semiconductors": 0, "structure_from_the_learned_potential": {"lattice_angstrom": [[8.311, 0.0, 0.0], [0.0, 8.311, 0.0], [5.289, 5.451, 38.833]], "species": ["As", "As", "As", "Ca", "Ca", "Ca", "As", "As", "As", "Ca", "Ca", "Ca", "Ca", "In", "In", "In", "In", "As", "As", "As", "As", "Al", "Al", "Al", "Al", "As", "As", "As", "As", "In", "In", "In", "In", "As", "As", "As", "As", "Al", "Al", "Al", "Al", "As", "As", "As", "As", "In", "In", "In", "In", "As", "As", "As", "As", "Al", "Al", "Al", "Al", "As", "As", "As", "As", "In", "In", "In", "In", "As", "As", "As", "As", "Al", "Al", "Al", "Al", "As", "As", "As", "As", "Ca", "Ca", "Ca", "Ca", "Ca", "Ca", "Ca", "In", "In", "In", "As", "Ca", "Ca", "Ca", "Ca", "Ca", "Ca", "Ca", "Ca"], "cartesian_positions_angstrom": [[3.274, 3.492, -18.041], [-0.528, 3.645, -17.469], [4.091, 4.474, -15.87], [1.489, 3.029, -15.176], [6.707, 5.477, -15.163], [3.282, -0.851, -14.318], [1.011, 5.672, -14.054], [5.555, 6.354, -12.618], [2.079, 1.594, -12.705], [3.648, 4.134, -12.717], [-0.15, -0.329, -12.513], [-0.404, 4.398, -11.75], [3.765, 0.071, -10.896], [6.382, 1.811, -10.477], [2.072, 2.898, -10.08], [6.329, 7.104, -9.936], [2.057, 5.901, -10.368], [4.134, 6.296, -8.623], [8.331, 2.062, -8.645], [8.355, 6.116, -8.603], [4.237, 2.08, -8.707], [0.062, -0.036, -7.286], [-0.047, 4.072, -7.211], [4.137, 8.343, -7.22], [4.182, 4.166, -7.302], [6.266, 0.006, -5.942], [6.202, 4.152, -5.893], [2.08, 0.007, -5.886], [2.088, 4.154, -5.937], [6.233, 6.233, -4.298], [6.233, 2.078, -4.298], [2.078, 6.233, -4.298], [2.078, 2.078, -4.298], [0.0, 6.233, -2.695], [0.0, 2.078, -2.695], [4.156, 6.233, -2.695], [4.156, 2.078, -2.695], [0.0, 0.0, -1.348], [0.0, 4.156, -1.348], [4.156, 8.311, -1.348], [4.156, 4.156, -1.348], [6.233, 0.0, 0.0], [6.233, 4.156, 0.0], [2.078, 0.0, 0.0], [2.078, 4.156, 0.0], [6.233, 6.233, 1.603], [6.233, 2.078, 1.603], [2.078, 6.233, 1.603], [2.078, 2.078, 1.603], [0.0, 6.233, 3.206], [0.0, 2.078, 3.206], [4.156, 6.233, 3.206], [4.156, 2.078, 3.206], [0.0, 0.0, 4.554], [0.0, 4.156, 4.554], [4.156, 8.311, 4.554], [4.156, 4.156, 4.554], [6.234, -0.019, 5.904], [6.234, 4.162, 5.928], [2.077, -0.015, 5.93], [2.077, 4.162, 5.947], [6.227, 2.057, 7.455], [6.221, 6.242, 7.506], [2.078, 6.24, 7.54], [2.076, 2.064, 7.498], [8.283, 6.247, 9.159], [4.173, 6.25, 9.167], [8.281, 2.031, 9.105], [4.179, 2.032, 9.101], [4.155, 4.106, 10.392], [8.302, 4.111, 10.386], [8.261, 8.323, 10.508], [4.194, 8.335, 10.516], [2.07, 4.104, 11.843], [2.089, 8.319, 12.062], [6.201, 4.124, 12.089], [6.218, 8.316, 12.156], [0.077, 6.131, 12.736], [4.072, 6.128, 12.74], [4.035, 2.186, 12.974], [0.044, 2.149, 12.868], [2.227, 8.114, 15.064], [6.267, 0.021, 15.236], [6.137, 4.289, 15.428], [1.828, 4.923, 15.466], [3.308, 2.463, 16.696], [0.178, 2.212, 16.086], [6.5, 6.761, 17.692], [3.876, 5.539, 18.015], [5.71, 1.347, 18.544], [8.399, 4.556, 18.278], [9.138, -0.144, 18.141], [2.567, 2.473, 20.333], [2.483, 7.313, 21.814], [6.855, 2.928, 21.765], [6.518, 6.796, 20.627]]}, "structure_relaxed_in_r2scan": {"lattice_angstrom": [[8.311, 0.0, 0.0], [0.0, 8.311, 0.0], [5.325, 5.435, 38.842]], "species": ["As", "As", "As", "Ca", "Ca", "Ca", "As", "As", "As", "Ca", "Ca", "Ca", "Ca", "In", "In", "In", "In", "As", "As", "As", "As", "Al", "Al", "Al", "Al", "As", "As", "As", "As", "In", "In", "In", "In", "As", "As", "As", "As", "Al", "Al", "Al", "Al", "As", "As", "As", "As", "In", "In", "In", "In", "As", "As", "As", "As", "Al", "Al", "Al", "Al", "As", "As", "As", "As", "In", "In", "In", "In", "As", "As", "As", "As", "Al", "Al", "Al", "Al", "As", "As", "As", "As", "Ca", "Ca", "Ca", "Ca", "Ca", "Ca", "Ca", "In", "In", "In", "As", "Ca", "Ca", "Ca", "Ca", "Ca", "Ca", "Ca", "Ca"], "cartesian_positions_angstrom": [[3.224, 3.451, -17.975], [-0.586, 3.66, -17.458], [4.116, 4.487, -15.833], [1.524, 2.994, -15.237], [6.761, 5.566, -15.252], [3.308, -0.843, -14.44], [1.039, 5.633, -14.051], [5.596, 6.362, -12.638], [2.088, 1.623, -12.7], [3.568, 4.217, -12.777], [-0.117, -0.326, -12.614], [-0.406, 4.363, -11.872], [3.794, 0.066, -10.966], [6.393, 1.805, -10.419], [2.063, 2.876, -10.098], [6.338, 7.053, -9.952], [2.018, 5.92, -10.321], [4.134, 6.285, -8.606], [8.336, 2.069, -8.591], [8.349, 6.137, -8.538], [4.228, 2.081, -8.69], [0.05, -0.025, -7.269], [-0.049, 4.084, -7.19], [4.129, 8.34, -7.235], [4.176, 4.165, -7.308], [6.252, 0.005, -5.919], [6.194, 4.148, -5.867], [2.079, 0.004, -5.866], [2.091, 4.155, -5.912], [6.233, 6.233, -4.298], [6.233, 2.078, -4.298], [2.078, 6.233, -4.298], [2.078, 2.078, -4.298], [0.0, 6.233, -2.695], [0.0, 2.078, -2.695], [4.156, 6.233, -2.695], [4.156, 2.078, -2.695], [0.0, 0.0, -1.348], [0.0, 4.156, -1.348], [4.156, 8.311, -1.348], [4.156, 4.156, -1.348], [6.233, 0.0, 0.0], [6.233, 4.156, 0.0], [2.078, 0.0, 0.0], [2.078, 4.156, 0.0], [6.233, 6.233, 1.603], [6.233, 2.078, 1.603], [2.078, 6.233, 1.603], [2.078, 2.078, 1.603], [0.0, 6.233, 3.206], [0.0, 2.078, 3.206], [4.156, 6.233, 3.206], [4.156, 2.078, 3.206], [0.0, 0.0, 4.554], [0.0, 4.156, 4.554], [4.156, 8.311, 4.554], [4.156, 4.156, 4.554], [6.234, -0.024, 5.885], [6.234, 4.164, 5.908], [2.078, -0.016, 5.915], [2.08, 4.166, 5.922], [6.236, 2.054, 7.457], [6.224, 6.24, 7.52], [2.08, 6.236, 7.554], [2.092, 2.07, 7.503], [8.288, 6.248, 9.141], [4.171, 6.254, 9.148], [8.296, 2.036, 9.064], [4.192, 2.033, 9.079], [4.156, 4.109, 10.378], [8.305, 4.106, 10.363], [8.27, 8.339, 10.492], [4.206, 8.339, 10.516], [2.074, 4.098, 11.778], [2.098, 8.324, 12.029], [6.209, 4.127, 12.007], [6.242, 8.31, 12.126], [0.105, 6.141, 12.771], [4.065, 6.142, 12.798], [4.032, 2.164, 13.026], [0.04, 2.134, 12.897], [2.298, 8.084, 15.132], [6.236, -0.009, 15.253], [6.108, 4.354, 15.525], [1.812, 4.956, 15.495], [3.273, 2.49, 16.692], [0.181, 2.232, 16.091], [6.496, 6.796, 17.756], [3.849, 5.58, 18.075], [5.7, 1.344, 18.602], [8.397, 4.587, 18.322], [9.099, -0.145, 18.175], [2.512, 2.497, 20.379], [2.471, 7.26, 21.833], [6.9, 2.924, 21.735], [6.399, 6.678, 20.698]]}}, {"contact_face": "(110)", "contact_strains_percent": [5.5, -0.5], "area_angstrom2": 69.1, "formula": "Al16As39Ca20In18", "electron_barrier_eV": 0.05, "hole_barrier_eV": 1.31, "interface_energy_J_per_m2": -2.52, "rough_electron_barriers_at_the_semiconductors_upper_and_lower_faces_from_the_field_in_its_middle_eV": [-0.24, 0.34], "k_mesh": [4, 2, 1], "largest_force_eV_per_angstrom": 0.102, "relaxation_settled": true, "thickest_mixed_layer_angstrom": 5.6, "contact_atoms": 20, "contact_atoms_over_3.6_angstrom_from_the_semiconductors": 0, "structure_from_the_learned_potential": {"lattice_angstrom": [[4.156, 4.156, 0.0], [-8.311, 8.311, 0.0], [0.898, -4.48, 36.571]], "species": ["As", "As", "As", "Ca", "As", "Ca", "Ca", "As", "In", "In", "Ca", "In", "Ca", "In", "As", "As", "As", "As", "Al", "Al", "Al", "Al", "As", "As", "As", "As", "In", "In", "In", "In", "As", "As", "As", "As", "Al", "Al", "Al", "Al", "As", "As", "As", "As", "In", "In", "In", "In", "As", "As", "As", "As", "Al", "Al", "Al", "Al", "As", "As", "As", "As", "In", "In", "In", "In", "As", "As", "As", "As", "Al", "Al", "Al", "Al", "As", "As", "As", "As", "Ca", "Ca", "Ca", "Ca", "In", "Ca", "Ca", "As", "In", "As", "Ca", "Ca", "Ca", "Ca", "Ca", "Ca", "Ca", "Ca", "Ca"], "cartesian_positions_angstrom": [[-2.863, 5.19, -14.953], [-0.474, 2.03, -15.088], [-5.762, 7.801, -14.742], [-1.68, 3.529, -13.077], [2.766, 3.23, -12.512], [-4.222, 6.423, -12.641], [0.943, 0.861, -12.812], [-2.072, 8.468, -12.27], [-0.293, 6.195, -11.626], [-4.485, 9.528, -11.199], [2.089, 4.13, -9.813], [-6.277, 7.567, -9.783], [-2.017, 8.27, -9.391], [-2.075, 3.658, -9.92], [0.088, 2.063, -8.93], [0.008, 6.239, -8.75], [-4.071, 6.242, -8.781], [-4.256, 10.364, -8.608], [0.14, 8.34, -7.243], [-4.234, 8.227, -7.188], [0.023, 0.129, -7.279], [-0.056, 4.078, -7.35], [-2.048, 8.309, -5.959], [-6.279, 8.311, -5.881], [2.055, 4.162, -5.98], [-2.016, 4.152, -5.888], [-2.078, 6.233, -4.298], [-6.233, 6.233, -4.298], [2.078, 2.078, -4.298], [2.078, 6.233, -4.298], [0.0, 6.233, -2.695], [-4.156, 6.233, -2.695], [-4.156, 10.389, -2.695], [0.0, 2.078, -2.695], [0.0, 8.311, -1.348], [-4.156, 8.311, -1.348], [0.0, 0.0, -1.348], [0.0, 4.156, -1.348], [-2.078, 8.311, 0.0], [-6.233, 8.311, 0.0], [2.078, 4.156, 0.0], [-2.078, 4.156, 0.0], [-2.078, 6.233, 1.603], [-6.233, 6.233, 1.603], [2.078, 2.078, 1.603], [2.078, 6.233, 1.603], [0.0, 6.233, 3.206], [-4.156, 6.233, 3.206], [-4.156, 10.389, 3.206], [0.0, 2.078, 3.206], [0.0, 8.311, 4.554], [-4.156, 8.311, 4.554], [0.0, 0.0, 4.554], [0.0, 4.156, 4.554], [-2.08, 8.297, 5.93], [-6.231, 8.308, 5.922], [2.082, 4.157, 5.925], [-2.082, 4.147, 5.909], [-6.228, 6.232, 7.496], [-6.232, 10.386, 7.501], [-2.074, 6.208, 7.501], [2.052, 6.239, 7.5], [-0.01, 2.139, 9.104], [-4.153, 6.139, 9.132], [-4.144, 10.403, 9.133], [-0.014, 6.189, 9.144], [-4.119, 8.248, 10.361], [-0.082, 0.092, 10.412], [0.054, 8.216, 10.512], [-0.055, 4.154, 10.535], [-6.239, 8.325, 11.824], [-2.131, 4.119, 12.041], [2.12, 4.162, 12.092], [-2.044, 8.262, 12.137], [-4.121, 10.374, 12.497], [-4.168, 6.246, 12.791], [-0.005, 6.11, 13.162], [-0.016, 2.134, 13.062], [-6.162, 8.269, 14.657], [2.731, 3.411, 15.317], [-2.559, 8.95, 15.31], [-0.279, 4.113, 15.324], [1.301, 5.922, 16.535], [-0.711, 7.729, 17.178], [-5.601, 7.833, 17.584], [0.075, 2.286, 17.471], [-2.389, 5.245, 17.063], [-5.029, 11.571, 19.516], [0.657, 6.272, 19.676], [-2.125, 8.624, 19.615], [-0.03, 2.867, 21.765], [-2.853, 5.47, 22.109], [-5.834, 8.02, 21.613]]}, "structure_relaxed_in_r2scan": {"lattice_angstrom": [[4.156, 4.156, 0.0], [-8.311, 8.311, 0.0], [1.137, -4.583, 36.207]], "species": ["As", "As", "As", "Ca", "As", "Ca", "Ca", "As", "In", "In", "Ca", "In", "Ca", "In", "As", "As", "As", "As", "Al", "Al", "Al", "Al", "As", "As", "As", "As", "In", "In", "In", "In", "As", "As", "As", "As", "Al", "Al", "Al", "Al", "As", "As", "As", "As", "In", "In", "In", "In", "As", "As", "As", "As", "Al", "Al", "Al", "Al", "As", "As", "As", "As", "In", "In", "In", "In", "As", "As", "As", "As", "Al", "Al", "Al", "Al", "As", "As", "As", "As", "Ca", "Ca", "Ca", "Ca", "In", "Ca", "Ca", "As", "In", "As", "Ca", "Ca", "Ca", "Ca", "Ca", "Ca", "Ca", "Ca", "Ca"], "cartesian_positions_angstrom": [[-2.854, 5.246, -14.756], [-0.362, 2.132, -14.932], [-5.69, 7.837, -14.648], [-1.583, 3.612, -12.862], [2.872, 3.323, -12.449], [-4.219, 6.483, -12.459], [1.037, 0.921, -12.722], [-2.108, 8.554, -12.183], [-0.168, 6.396, -11.504], [-4.461, 9.576, -11.16], [2.122, 4.15, -9.763], [-6.258, 8.04, -9.47], [-1.988, 8.377, -9.307], [-2.048, 4.349, -9.71], [0.056, 2.018, -8.932], [0.108, 6.26, -8.775], [-4.076, 6.28, -8.712], [-4.127, 10.37, -8.6], [0.263, 8.363, -7.277], [-4.251, 8.275, -7.176], [0.037, 0.124, -7.275], [-0.138, 4.07, -7.431], [-2.011, 8.31, -5.962], [-6.282, 8.312, -5.82], [2.025, 4.161, -5.996], [-1.981, 4.149, -5.811], [-2.078, 6.233, -4.298], [-6.233, 6.233, -4.298], [2.078, 2.078, -4.298], [2.078, 6.233, -4.298], [0.0, 6.233, -2.695], [-4.156, 6.233, -2.695], [-4.156, 10.389, -2.695], [0.0, 2.078, -2.695], [0.0, 8.311, -1.348], [-4.156, 8.311, -1.348], [0.0, 0.0, -1.348], [0.0, 4.156, -1.348], [-2.078, 8.311, 0.0], [-6.233, 8.311, 0.0], [2.078, 4.156, 0.0], [-2.078, 4.156, 0.0], [-2.078, 6.233, 1.603], [-6.233, 6.233, 1.603], [2.078, 2.078, 1.603], [2.078, 6.233, 1.603], [0.0, 6.233, 3.206], [-4.156, 6.233, 3.206], [-4.156, 10.389, 3.206], [0.0, 2.078, 3.206], [0.0, 8.311, 4.554], [-4.156, 8.311, 4.554], [0.0, 0.0, 4.554], [0.0, 4.156, 4.554], [-2.081, 8.31, 5.917], [-6.232, 8.321, 5.907], [2.08, 4.156, 5.909], [-2.083, 4.152, 5.891], [-6.228, 6.247, 7.502], [-6.239, 10.392, 7.514], [-2.071, 6.213, 7.498], [2.047, 6.242, 7.496], [-0.028, 2.174, 9.084], [-4.149, 6.149, 9.107], [-4.147, 10.441, 9.116], [-0.015, 6.187, 9.12], [-4.108, 8.272, 10.31], [-0.112, 0.147, 10.403], [0.043, 8.208, 10.487], [-0.056, 4.17, 10.554], [-6.236, 8.342, 11.74], [-2.151, 4.152, 12.014], [2.083, 4.167, 12.025], [-2.064, 8.277, 12.02], [-4.135, 10.401, 12.459], [-4.184, 6.262, 12.758], [0.01, 6.135, 13.32], [-0.201, 2.184, 13.283], [-6.12, 8.293, 14.56], [2.774, 3.406, 15.382], [-2.543, 9.096, 15.366], [-0.129, 4.121, 15.439], [1.669, 6.141, 16.081], [-0.477, 7.716, 16.77], [-5.393, 7.934, 17.529], [0.21, 2.345, 17.562], [-2.259, 5.312, 17.001], [-4.74, 11.568, 19.39], [0.926, 6.158, 19.385], [-1.777, 8.63, 19.371], [0.193, 2.844, 21.541], [-2.572, 5.438, 21.743], [-5.516, 8.036, 21.386]]}}], "notes_on_the_results": {"notes": ["in cells 1, 2, 3 and 4 the two interfaces together are rich in the semiconductor's anions, as the search could choose among a face's endings and add atoms; a real contact with fewer to draw on could have another barrier", "in cells 1, 2, 3 and 4 none of the contact's atoms is clear of the semiconductor's, so the Fermi level is the reacted layer's, which needn't be a metal", "at electron barriers under 0.08 eV the Fermi level is inside r²SCAN's own conduction band, whose electrons may hold the barrier up", "in all of its cells the two crystals have mixed, so the interface isn't abrupt: the barrier there is that of the mixed layer found, and not of the contact's own crystal and face, and the interface energy includes the heat of that reaction, as far as this thin cell and short search let it go", "the search could add or remove atoms at the chemical potentials given, as if from a reservoir, and the interface energy includes what that gained; had the two crystals been their only source, with pure elements left over or the alloy's proportions shifted, the same cells would give −2.42 J/m², or less if those elements reacted in turn", "in cell 3 the thin contact has sheared, changed its structure or lost its order, as most atoms in its middle have left its crystal's sites, and the interface energy includes what that gained", "along (001) this ordered alloy is a stack of pure planes, and the search tried only three of each face's four endings, so which parent compound's layer meets the contact, and a surplus of up to a plane, may come from that limit or from only a slight preference"]}, "run_times": ["structure search with the learned potential PET-MAD, 5 runs (93 to 136 atoms): 350 to 592 s each on 16 vCPUs (AMD EPYC, Intel Xeon).", "r²SCAN relaxation in our DFT code, 4 runs (93 to 117 atoms): 104 to 618 s each on 16 vCPUs (Intel Xeon).", "r²SCAN single point in our DFT code (96 atoms): 359 s on 16 vCPUs (AMD EPYC).", "r²SCAN single point in our DFT code, 3 runs (93 to 117 atoms): 154 to 212 s each on 16 vCPUs (AMD EPYC, Intel Xeon)."]}